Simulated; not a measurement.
{"formula": "Hf3Co2NiGa3", "space_group": "P-62m", "property": "magnetocrystalline anisotropy and orbital moments", "method": {"name": "r²SCAN with spin–orbit coupling, in the projected form, by second variation, summed by tetrahedra, without the spins' canting", "program": "dft", "known_error": "On 20 ferromagnetic metals in our tests, given their measured structures and orders, it had the measured easy direction for 16 and the anisotropy constant within a factor of two for 10, but another order can reverse its sign. r²SCAN has no unique form for spins that can tilt. On 60 random magnets with small cells, in the DFT code but with smearing, older PAW data and coarser k-meshes, the spin–orbit part in its multicollinear form, which we trust less, differed from the projected form's by a median of 21%, and had the other sign for 6."}, "notes": ["With so heavy an element, second variation can be a third off a self-consistent result.", "The anisotropy is for 0 K, and includes the dipolar energy. We haven't tested the orbital moments against measurements.", "The remaining notes are on the crystal's structure and ground state.", "r²SCAN can give a metal moments that are too large, or that the real one lacks, and can choose the wrong order."], "values": {"anisotropy_constant_MJ_per_m3": -0.61, "anisotropy_energy_meV_per_magnetic_atom": -0.26, "easy_plane_at_right_angles_to": "c", "direction_is_clear_of_the_k_point_error": true, "orbital_moments_μB": {"spins along c": {"Co": 0.049}, "spins along a": {"Co": 0.052}}}, "structure": {"cell": {"a": 6.939, "c": 3.248}, "sites": [["Hf", "3f", 0.4014, 0, 0], ["Co", "2d", "1/3", "2/3", 0.5], ["Ni", "1a", 0, 0, 0], ["Ga", "3g", 0.736, 0, 0.5]], "relaxed_in": "r²SCAN", "starting_structure": "a calculated one from the Open Quantum Materials Database"}, "ground_state": {"method": "r²SCAN", "program": "dft", "energy_above_hull_meV_per_atom": 0, "magnetic_order": "antiferromagnetic"}, "notes_on_the_results": {"notes": ["In the calculated order, spins are parallel out to 3.25 Å, and opposed in all of the Co–Co pairs at 4.01 Å and in all at 5.16 Å. The real crystal's pattern can be another.", "Spin–orbit coupling is added to the collinear state by second variation. In r²SCAN the spin moments within atomic spheres are Co ±0.93 μB.", "The spins lie in the plane at right angles to c. Along c they cost 0.257 meV per magnetic atom more, so K = −0.61 MJ/m³, to within about 0.06 from the k-points and how they are summed.", "In meV per magnetic atom, the energy along a less that along c is made of −0.207 from spin–orbit coupling in second variation with smearing, −0.053 from removing the smearing and +0.003 from the dipolar fields between the atoms (without a sample's shape). Half the change in each element's spin–orbit energy is Hf −0.255, Co −0.042, Ni +0.034, Ga +0.058. That splits what two elements cause together equally between them, and would add up to the first part if second order were exact.", "Orbital moments are means over a site's atoms, projected on orthogonalised (Löwdin) atomic orbitals, in second variation, and positive where parallel to the atom's spin.", "The dipolar part is summed over the spin density of the run without spin–orbit coupling. It leaves out each atom's field on itself, taking an atom to be all the points that lie nearest to it.", "In its projected form, r²SCAN sees the spin density only along the direction that is being tested, so a tilt of the spins away from that direction has no exchange field. Symmetry lets the spins cant when they lie along some of these directions. The projected form leaves out the energy of that canting, which can exceed the whole anisotropy, and reverse its sign.", "The finest k-mesh has 8,748 points. The directions' energies are summed on it by tetrahedra, which have no smearing but converge more slowly with the k-mesh. The density, the spin and orbital moments and the elements' shares have a Gaussian smearing of 0.1 eV. The PAW data and the cutoff, of 561 eV, are the defaults of the DFT code."]}, "run_times": {"this_property": ["r²SCAN single point (9 atoms, 324 k-points, spin-polarised): 81 s on 4 vCPUs (Intel Xeon).", "NumPy and SciPy, dipolar sum over the spin density: 11 s on 4 vCPUs (Intel Xeon).", "r²SCAN single point with force-theorem magnetic anisotropy, continued from the converged state, 2 runs (9 atoms, 324 k-points, spin-polarised): 13 min (2,592-point k-mesh for the non-self-consistent bands) and 40 min (8,748-point k-mesh for the non-self-consistent bands) on 4 vCPUs (Intel Xeon).", "Together these used 3.6 vCPU-hours."]}}